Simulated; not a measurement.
{"formula": "Fr2NiSe2", "space_group": "Immm", "property": "refractive index and optical absorption", "method": {"name": "r²SCAN+rVV10 by independent particles, moved to HSE06's gap, without excitons, local fields, phonons or spin–orbit coupling", "program": "dft"}, "notes": ["The onsets share the error of HSE06's gap. In our tests on eight compounds of Cr, Fe, Co or Ni without moments, HSE06's gap was always wider than the measured one, by 0.5 to 2.3 eV, about as much as it lay above plain r²SCAN's.", "Coordinates of k are in the reciprocal axes of the conventional cell.", "The remaining notes are on the crystal's structure and ground state.", "Nearly all the compounds of Fr from which the hull is built are copies of like elements' compounds, so a missing competing phase is likelier than usual."], "caution": "Some of these results are doubtful; see the notes after them.", "values": {"refractive_index_at_long_wavelengths": 2.35, "electronic_permittivity": 5.52, "refractive_index_at_589_nm": 2.55, "refractive_index_at_589_nm_by_polarisation": {"along a": 2.93, "along b": 2.44, "along c": 2.23}, "birefringence_at_long_wavelengths": 0.483, "birefringence_at_589_nm": 0.696, "abbe_number": null, "onset_of_direct_absorption_at_1_per_μm_eV": 2.56, "onset_above_band_gap_eV": 0.54, "onset_of_direct_absorption_at_10_per_μm_eV": 3.28, "direct_absorption_at_589_nm_per_μm": 0, "efficiency_of_an_ideal_solar_cell_0.5_μm_thick_by_direct_absorption_percent": 8.6}, "structure": {"cell": {"a": 3.701, "b": 7.819, "c": 10.903}, "sites": [["Fr", "4i", 0, 0, 0.3084], ["Ni", "2b", 0, 0.5, 0.5], ["Se", "4g", 0, 0.1939, 0]], "relaxed_in": "r²SCAN+rVV10", "starting_structure": "a guess, made by putting other elements into a structure that a learned potential had relaxed, and scaling its cell"}, "ground_state": {"method": "r²SCAN+rVV10", "program": "dft", "energy_above_hull_meV_per_atom": 45, "magnetic_order": "none"}, "notes_on_the_results": {"notes": ["The shift to HSE06's gap, of 1.37 eV, is probably set by d or f levels. It would then be false for the other transitions, and this spectrum far from the real one.", "Every transition is moved up by 1.37 eV, which makes the least direct gap 2.46 eV, as in HSE06. The band gap in HSE06 is 2.02 eV, and without phonons nothing is absorbed between the two.", "The transition across r²SCAN+rVV10's least direct gap, at the zone-boundary point k = (0.5, 0.5, 0.5), is forbidden or nearly so: its Kane energy 2|p|²/m is under 0.01 eV. The first transition at that point whose mean Kane energy is 1 eV or more lies 1.84 eV higher.", "The polarisations' onsets lie close together: their spread, from where one reaches 1 per μm to where all do, is 0.02 eV.", "Up to 9 eV, the mean ε₂, smoothed by 0.1 eV, has peaks of 10 at 3.5 eV, 4.3 at 5.0 eV, 6.6 at 5.9 eV and 4.9 at 8.6 eV.", "The mean index rises by 0.2615 from 656 to 486 nm, for an Abbe number of 5.9, which doesn't count, since the crystal absorbs at or near those wavelengths.", "Sunlight (AM1.5G) offers 14.2 mA/cm² above the band gap of 2.02 eV, of which a film 500 nm thick on a mirror, with no reflection at its front, absorbs 5.5 by direct transitions. With only the radiative loss of a perfect absorber with that gap, a film's efficiency would be 8.6%. With so indirect a gap a real film also absorbs with a phonon's help, as silicon does, and could be far more efficient. That is as uncertain as the absorption near the edge.", "The shift exceeds the gap that it corrects, so the strength of the absorption near the edge is uncertain.", "Spin–orbit coupling, which is left out, narrows the band gap by 0.05 eV, but hardly changes the least direct one.", "The remaining notes are on the crystal's structure and ground state.", "Another structure of this formula, one built by analogy with a form of Cs₂MnSe₂, in space group C2/m, lies 8 meV per atom below the crystal.", "At its size, the gap in r²SCAN+rVV10 is typically 20 to 40% too narrow, by our tests, and can be under half the real one."], "on_the_method": {"known_error": "In our test on pyrite, in which so large a shift was set by d levels, this method put the edge of absorption over 1 eV too high."}}, "run_times": {"this_property": ["HSE06 single point with band energies (5 atoms, 128 k-points, bands at 3 k-points): 36 s on 16 vCPUs (Intel Xeon).", "r²SCAN+rVV10 single point with independent-particle optics, 2 runs (5 atoms, 288 k-points): 46 s (1 k-point for the optics, 14 empty bands) and 9.6 min (34 empty bands, k·p interpolation between the k-points) on 4 vCPUs (Intel Xeon).", "Together these used 51 vCPU-minutes."]}}